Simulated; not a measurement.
{"formula": "Pd3Cu2Al", "space_group": "Cmmm", "property": "Bader charges", "method": {"name": "r²SCAN, with Bader's analysis of the density", "program": "our DFT code", "known_error": "In our tests on over 100 crystals, our DFT code's and VASP's mean charges of an element differed by 0.01 e in the median, and by about 0.3 e at most, in perchlorates, where our DFT code's match a calculation with all the electrons."}, "notes": ["Sites are numbered by element in the order of the structure's list, and are given only where an element's atoms differ by 0.05 e or more.", "A Bader charge is not an oxidation state: in a salt it's usually smaller, and in an alloy it also counts how the atoms share the space.", "Our own script averages the atoms' charges, and gives any maximum of the density on a bond between two like atoms of a non-metal or metalloid to those atoms.", "Electrons between the atoms, as in an electride, count as an atom's unless the density has a maximum there."], "values": {"mean_charges_e": {"Pd": -0.78, "Cu": 0.2, "Al": 1.95}, "charges_of_unlike_sites_e": {"Pd1": -0.7, "Pd2": -0.82}, "mean_basin_volumes_Å3": {"Pd": 17.5, "Cu": 11.1, "Al": 5.8}}, "structure": {"cell": {"a": 4.273, "b": 12.813, "c": 5.882}, "sites": [["Pd", "4k", 0, 0, 0.2498], ["Pd", "8n", 0, 0.3308, 0.2542], ["Cu", "2b", 0.5, 0, 0], ["Cu", "2c", 0.5, 0, 0.5], ["Cu", "4i", 0, 0.166, 0], ["Al", "4j", 0, 0.1621, 0.5]], "relaxed_in": "r²SCAN", "starting_structure": "a calculated one from the Alexandria database"}, "ground_state": {"method": "r²SCAN", "program": "our DFT code", "energy_above_hull_meV_per_atom": 8, "magnetic_order": "none"}, "run_times": {"this_property": ["Our DFT code, r²SCAN single point with Bader charges (12 atoms, 540 k-points): 49 s on 4 vCPUs (AMD EPYC)."]}}